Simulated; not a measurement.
{"formula": "Ca2AuSn3", "space_group": "Fmmm", "property": "relaxed structure and formation energy", "method": {"name": "r²SCAN", "program": "dft", "known_error": "On alloys and other crystals with few anions or none in our tests, it missed measured formation enthalpies by 0.05 eV per atom and volumes by 1.5% on average. Its competing phases and elements may have used any of our builds. Put on one zero, their energies agreed within 0.13 meV per atom in nine of ten, but about one magnetic run in fifty ended in another state."}, "notes": ["A learned potential took the relaxation's first steps, and DFT finished it. No distortion of lower symmetry was looked for, except any that an order of spins or orbitals brings, so the crystal may be unstable against one.", "The values with spin–orbit coupling rest on a further run, with no atom moved. All the others leave it out.", "The hull is built from a list of measured and predicted phases of these elements, in the same method. Most of those were relaxed by a learned potential and then loosely by DFT, which in a few left the potential's cell as it was.", "In our tests the cohesive energies of 22 transition metals missed by 0.4 eV per atom on average, and a compound carries its elements' errors in proportion.", "The states at the Fermi level are averaged over about 0.1 eV.", "A label such as Ca1 counts that element's sites, in the structure's order.", "The formation energy is relative to fcc Ca, fcc Au and grey Sn.", "Our list of phases has no other structure of this formula, so none was compared.", "r²SCAN puts grey tin, the reference for Sn, about 0.1 eV per atom too far below white tin, the metal (against the real difference in Mehl et al., arXiv:2010.07168). So a metal's formation energy can be about 0.1 eV too high for each Sn atom, as our fit to measured intermetallics also finds, with a wide scatter. That changes its energy above the hull only where elemental Sn is a competing phase."], "values": {"formation_energy_eV_per_atom": -0.56, "energy_above_hull_meV_per_atom": 115, "cohesive_energy_eV_per_atom": 3.46, "band_gap_eV": 0.0, "states_at_fermi_level_per_eV_per_atom": 0.31, "unenhanced_sommerfeld_coefficient_mJ_per_K2_per_mol_of_atoms": 0.74, "density_g_per_cm3": 6.26, "volume_Å3_per_atom": 27.99, "magnetic_order": "none", "formation_energy_with_spin_orbit_eV_per_atom": -0.568, "band_gap_with_spin_orbit_eV": 0.0, "states_at_fermi_level_with_spin_orbit_per_eV_per_atom": 0.32, "dimensions_of_bonding": 3, "is_polar": false, "nearest_neighbours_Å": {"Au–Sn": 2.63, "Ca–Sn": 3.47}, "neighbours": {"Ca1": "8 Sn at 3.47 Å and 4 Au at 3.50 Å", "Ca2": "10 Sn (4 at 3.47 and 6 at 3.55 Å) and 2 Au at 3.48 Å", "Au": "3 Sn at 2.63 Å and 6 Ca (2 at 3.48 and 4 at 3.50 Å)", "Sn1": "1 Au at 2.63 Å, 2 Sn at 2.77 Å and 6 Ca (4 at 3.47 and 2 at 3.55 Å)", "Sn2": "1 Au at 2.63 Å, 2 Sn at 2.76 and 2.77 Å and 6 Ca (4 at 3.47 and 2 at 3.55 Å)"}, "lowest_mixture_of_other_formulas": [{"formula": "CaSn2", "space_group": "R-3m", "share_of_atoms": 0.5, "formation_energy_eV_per_atom": -0.548, "structure_is_by_analogy": true}, {"formula": "CaAuSn", "space_group": "Pnma", "share_of_atoms": 0.5, "formation_energy_eV_per_atom": -0.802, "structure_is_from": "the Materials Project"}], "energy_above_that_mixture_meV_per_atom": 115}, "structure": {"cell": {"a": 8.889, "b": 9.345, "c": 16.175}, "sites": [["Ca", "8f", 0.25, 0.25, 0.25], ["Ca", "8g", 0.2503, 0, 0], ["Au", "8i", 0, 0, 0.3339], ["Sn", "8i", 0, 0, 0.1714], ["Sn", "16m", 0, 0.244, 0.4148]], "relaxed_in": "r²SCAN", "before_relaxation": {"source": "a guess, made by putting other elements into a known structure and scaling its cell", "space_group": "Fmmm", "cell": {"a": 9.074, "b": 9.223, "c": 15.957}, "sites": [["Ca", "8f", 0.25, 0.25, 0.25], ["Ca", "8g", 0.2486, 0, 0], ["Au", "8i", 0, 0, 0.3332], ["Sn", "8i", 0, 0, 0.1707], ["Sn", "16m", 0, 0.2431, 0.4147]]}}, "notes_on_the_results": {"notes": ["No moments survive from a start with parallel spins."]}, "run_times": {"relaxation_and_ground_state": ["The learned potential PET-MAD, first guess at the structure, which DFT may not use (12 atoms): 10 s on 4 vCPUs (AMD EPYC).", "r²SCAN single point, 3 runs (12 atoms): from 12 s (32 k-points, spin-polarised) to 26 s (252 k-points) on 4 vCPUs (AMD EPYC), summing to 51 s.", "r²SCAN single point (12 atoms, 128 k-points, spin-polarised, light settings): 10 s on 16 vCPUs (AMD EPYC).", "r²SCAN relaxation, 2 runs (12 atoms, 5 steps): 16 s (128 k-points) and 20 s (252 k-points) on 16 vCPUs (AMD EPYC).", "r²SCAN single point with band energies (12 atoms, 147 k-points, bands at 110 k-points): 18 s on 16 vCPUs (AMD EPYC).", "r²SCAN single point with density of states (12 atoms, 63 k-points, 504-point k-mesh for the density of states): 13 s on 16 vCPUs (AMD EPYC).", "r²SCAN+SOC single point with density of states (12 atoms, 63 k-points, 504-point k-mesh for the density of states): 43 s on 16 vCPUs (AMD EPYC).", "Together these used 36 vCPU-minutes."]}}